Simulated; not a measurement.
{"formula": "In2Si2O7", "space_group": "C2/m", "property": "surface energy and band edges", "of": {"face": "(0 1 0)", "termination": "In, with 2 O at 0.32 Å beneath it as cut"}, "method": {"name": "r²SCAN on a slab, with HSE06 for the band edges that are marked so", "program": "dft", "known_error": "In our tests on ten faces, ionisation energies were on average 0.4 eV off in HSE06 and 0.8 in r²SCAN, and up to 1.1 and 1.7 too low (MgO), and seven faces' affinities 0.3 and 0.4 eV off on average, and up to 0.9 and 1.2; the surface energy is untested."}, "notes": ["The band edges are the crystal's own, and leave out the face's states in the gap.", "The cut breaks 13.1 In–O (2.12 Å) bonds per nm², for the two new faces together.", "The slab is bare and stoichiometric. A learned potential (PET-OMat) chose its cut and starting positions, from which r²SCAN relaxed it, with its middle held. A reconstruction may have been missed.", "The remaining notes are on the crystal's structure and ground state.", "The gap in r²SCAN is typically 20 to 30% too narrow, by our tests."], "structure": {"cell": {"a": 6.65, "b": 8.634, "c": 4.711, "beta": 102.82}, "sites": [["In", "4g", 0, 0.3078, 0], ["Si", "4i", 0.2201, 0, 0.4101], ["O", "2c", 0, 0, 0.5], ["O", "4i", 0.3897, 0, 0.7171], ["O", "8j", 0.2349, 0.1558, 0.2186]], "relaxed_in": "r²SCAN", "starting_structure": "a measured one from the Crystallography Open Database", "slab": {"atoms": 55, "thickness_A": 21.6, "surface_cell": {"a": 4.71, "b": 6.65, "gamma": 77.2}}}, "values": {"surface_energy_J_per_m2": 1.44, "ionisation_energy_eV": 7.1, "electron_affinity_eV": 3.48, "ionisation_energy_hse06_eV": 7.83, "electron_affinity_hse06_eV": 3.12, "gap_at_face_eV": 2.94, "filled_surface_states_above_valence_top_eV": 0.42, "empty_surface_states_below_conduction_bottom_eV": 0.27, "tensile_surface_stress_averaged_over_directions_N_per_m": 1.4, "outer_atoms_move_out_from_slab_middle_A": {"In": -0.27}}, "ground_state": {"method": "r²SCAN", "program": "dft", "energy_above_hull_meV_per_atom": 0, "magnetic_order": "none"}, "run_times": {"this_property": ["The learned potential PET-OMat, first guess at the structure, which DFT may not use (11 atoms): 11 s on 4 vCPUs (AMD EPYC).", "The learned potential PET-OMat, screening and relaxations of candidate slabs, 3 runs (at most 128 atoms): from 51 s (1 face) to 11 min (14 faces) on 16 vCPUs, summing to 13 min.", "r²SCAN relaxation in a fixed cell, 6 runs (cell with vacuum): from 26 s (22 atoms, 12 k-points, 6 steps) to 13 min (110 atoms, 6 k-points, 7 steps) on 16 vCPUs, summing to 17 min.", "r²SCAN single point, 6 runs: from 6 s (11 atoms, 100 k-points) to 23 s (33 atoms, 6 k-points, cell with vacuum) on 4 vCPUs (AMD EPYC), summing to 98 s.", "r²SCAN single point, 6 runs (cell with vacuum): from 11 s (33 atoms, 20 k-points) to 93 s (110 atoms, 12 k-points) on 16 vCPUs, summing to 3.0 min.", "r²SCAN single point with band energies, 3 runs (cell with vacuum): from 40 s (33 atoms, 20 k-points, bands at 38 k-points) to 4.5 min (110 atoms, 12 k-points, bands at 16 k-points) on 16 vCPUs (AMD EPYC), summing to 6.7 min.", "r²SCAN single point with band energies, 2 runs (11 atoms, bands at 1 k-point): 3 s (48 k-points) and 5 s (75 k-points) on 4 vCPUs (AMD EPYC).", "HSE06 single point with band energies (11 atoms, 48 k-points, bands at 3 k-points): 31 s on 16 vCPUs (AMD EPYC).", "HSE06 single point, 3 runs (cell with vacuum): from 1.9 min (22 atoms, 9 k-points) to 19 min (66 atoms, 4 k-points) on 16 vCPUs, summing to 24 min.", "Together these used 17 vCPU-hours.", "These runs were for 3 cuts of its faces together."]}}